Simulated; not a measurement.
{"formula": "NaLiSeO4", "space_group": "I-4", "property": "orbital make-up of the electronic states", "method": {"name": "r²SCAN, with Löwdin's projections of the states", "program": "our DFT code", "known_error": "In our tests on 61 crystals, our DFT code and VASP agreed within 0.05 eV on a centre and 1 point on a share nine times in ten, but another choice of orbitals often changes a share by 10 to 60% of itself, and typically moves a centre by 0.1 eV, or by 0.3 for an early metal's d and 0.7 for a metal's p."}, "notes": ["Our DFT code projects the states on free atoms' orbitals, made orthogonal by Löwdin's method, and our own script averages over energy, so counts and shares are approximate.", "A shell's centre is the mean energy of the middle 80% of its filled states, over all its element's atoms, and its marks are the means around their 10% and 90% points. Its count includes its share of the bonds, so a formally empty shell has one too.", "What a shell has below the lowest energy that is counted, as in the 2s bands of N, O and F, is left out, so its count can be short.", "Energies are from the valence-band top, and states are counted down to −12 eV. A shell may have gaps between its marks, so its centre is a mean and needn't be a level. Weight in a distant band can pull a mark far out, and the centre too.", "The shares of the highest filled and the lowest empty state are means over any states that are degenerate with them. Those within 0.3 eV can differ, since a flatter band nearby can outweigh that state.", "These states are calculated without spin–orbit coupling, which would split Se 4p.", "The remaining notes are on the crystal's structure and ground state.", "The gap in r²SCAN is typically 20 to 30% too narrow, by our tests."], "caution": "Some of these results are doubtful; see the notes after them.", "structure": {"cell": {"a": 5.244, "c": 7.506}, "sites": [["Na", "2a", 0, 0, 0], ["Li", "2b", 0, 0, 0.5], ["Se", "2c", 0, 0.5, 0.25], ["O", "8g", 0.1537, 0.2908, 0.3734]], "relaxed_in": "r²SCAN", "starting_structure": "a calculated one from the Alexandria database"}, "values": {"filled_shells": {"Se 4p": {"electrons_per_atom": 1.4, "centre_eV": -4.76, "lower_mark_eV": -5.0, "upper_mark_eV": -3.8}, "O 2p": {"electrons_per_atom": 5.0, "centre_eV": -1.64, "lower_mark_eV": -5.1, "upper_mark_eV": -0.1}}, "shares_within_0.3_eV_of_the_valence_band_top_percent": {"O 2p": 99, "the rest": 1}, "shares_within_0.3_eV_of_the_conduction_band_bottom_percent": {"O 2p": 26, "the rest": 74}, "shares_of_the_highest_filled_state_percent": {"O 2p": 99, "the rest": 1}, "shares_of_the_lowest_empty_state_percent": {"O 2p": 22, "the rest": 78}}, "ground_state": {"method": "r²SCAN", "program": "our DFT code", "energy_above_hull_meV_per_atom": 34, "magnetic_order": "none"}, "notes_on_the_results": {"notes": ["The rest of the states lies in shells that aren't named, such as most elements' outer s, or in no orbital, as between the atoms. At the conduction-band bottom it is so large that the named shells are a poor description. Most metals' empty p shells aren't projected on, so their neighbours' counts and shares take in part of that weight."]}, "run_times": {"this_property": ["Our DFT code, r²SCAN single point with density of states (7 atoms, 7×7×7 k-mesh, 15×15×15 k-mesh for the density of states): 23 s on 16 vCPUs (Intel Xeon)."]}}